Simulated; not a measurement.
{"material": "amorphous SiO₂/largely crystalline HfO₂ with an oxide layer of 75% Al and 25% Te", "family": "dipole layers between amorphous silica and largely crystalline hafnia", "design": {"dopant": "Al", "codopant": "Te", "share": 25}, "added_cations_1e14_per_cm2": {"Al": 5.44, "Te": 1.81}, "method": "Learned potentials made this structure. NEP89 quenched the two films, and PET-MAD relaxed them, and then, with every mass set to 25 u, melted the middle of the stack at 5000 K, held it at 3200 K for 4.5 ps, cooled it to 1400 K in 9 ps and then to 100 K, and relaxed it. r²SCAN at 500 eV (PAW, Γ point, dipole correction) then relaxed it for up to 12 steps, towards 0.12 eV/Å. Atoms tagged 0 stayed where the potentials put them, and those tagged 2 moved as one body. The undoped stacks' and crystalline oxides' values were calculated beforehand in the DFT code, with the same PAW files. A threshold shift is the vacuum step of a blank, which is the same stack with a layer of HfO₂, less this stack's.", "check_against_measurements": "This method missed its check: for six elements, differences between mean shifts were 0.32 V off, where 0.25 was allowed and predicting no change gives 0.44. That supports a large change's direction, and not its size. The other quantities are unchecked. Measured with Al alone, in other stacks: +40 mV for each 10¹⁴/cm² (Suarez-Segovia et al., IEEE Electron Device Letters), and +0.12 V for 0.56 nm of its oxide (Zheng et al., IEEE Transactions on Electron Devices, 2022). No measured shift was compared for Te.", "limits": "There is no silicon channel, gate metal or fixed charge, and the layer was put at the interface by hand. The potentials have no explicit long-range electrostatics. PET-MAD's energies favour large dipoles more than r²SCAN's do, so it probably exaggerates differences between layers. The slab's free faces can set its gap. The melt's height is fixed by an assumed volume for each oxide, which the added thickness mostly repeats.", "note": "This is one small glass. Its step scatters from glass to glass by 0.6 to 1.2 V, depending on the layer, so only the mean of many is a prediction. A state's shares are as the DFT code divides it among the atoms, and another division would give other shares.", "zero_of_the_shifts": "The blank only adds HfO₂ to HfO₂, which should shift nothing, yet its vacuum step lies 0.26 ± 0.05 V from that of the stack with no layer, for an unknown cause. So the zero of these shifts is unsure by about that much, and those from the blank were mostly more negative than the measured ones. This layer's mean shift is negative from the blank and positive from the stack with no layer, so the calculation doesn't show which way it moves a threshold.", "threshold_shift_of_all_cells_V": {"mean": -0.056, "standard_error": 0.079, "cells": 127, "mean_from_the_stack_with_no_layer": 0.21}, "r2SCAN": {"vacuum_step_hafnia_less_silica_eV": -1.82, "slab_gap_eV": 3.995, "highest_filled_state_shares": {"O": 0.94, "Si": 0.01, "Hf": 0.01, "Al": 0.04, "Te": 0.0}, "lowest_empty_state_shares": {"O": 0.38, "Si": 0.0, "Hf": 0.61, "Al": 0.0, "Te": 0.01}, "threshold_shift_V": 0.043, "largest_force_left_eV_per_angstrom": 0.073, "dopants": {"Al": {"effective_coordination_number": 3.91, "oxygen_bond_angstrom": 1.778, "share_of_its_oxygens_on_Si": 0.38, "share_of_its_oxygens_on_Hf": 0.62}, "Te": {"effective_coordination_number": 3.86, "oxygen_bond_angstrom": 1.981, "share_of_its_oxygens_on_Si": 0.25, "share_of_its_oxygens_on_Hf": 0.62}}, "Si_O_Si_bridges": 39, "oxygens_on_one_Si": 18, "O_O_bonds": 0}, "structure_from_the_learned_potentials": {"cell_angstrom": [10.5, 10.5, 29.0], "elements": "O O Si O Si Si Si O O O O Si O O O O O O O Si O Si O Si O Si Si O O Si O Si O O O O O Si O O Si O Si Si O O Si O O O O Si Si O O O Si O Si O O O O O O O O Si O Si Si O O O O O Hf O O Hf Hf Hf O O Hf O O O O O Hf O O Hf Hf Hf Hf O O O O O Hf O Hf O O O Hf O O O O O O O Hf Hf Hf Hf Hf O Hf Hf O O O O O O Hf O O Hf O O O Hf O O Hf O O O O O Al Al O O Al Al Te O O O O Te O O O Al O O Al", "tags": "101011100100100101101010100100100100001110111010000001001110011101100010112121111111211222211212121111211221211222221111112121111111211112211111111111111111111111111", "positions_angstrom": [[3.609, 1.326, 9.862], [4.858, 1.587, 7.497], [5.028, 6.98, 9.374], [4.294, 5.002, 6.575], [0.692, 3.862, 11.294], [5.477, 9.011, 14.066], [3.554, 6.47, 14.315], [9.667, 4.363, 5.98], [8.791, 8.791, 8.123], [1.384, 2.394, 11.004], [9.619, 6.216, 7.643], [8.195, 3.984, 6.601], [4.219, 6.161, 10.512], [8.882, 0.385, 5.028], [7.023, 5.058, 6.244], [9.913, 3.537, 10.265], [2.601, 3.229, 5.764], [2.683, 0.418, 12.819], [7.467, 2.739, 10.445], [2.325, 1.642, 5.865], [2.428, 7.208, 15.233], [7.65, 1.052, 5.874], [4.911, 7.441, 14.206], [9.894, 7.629, 8.38], [6.766, 6.031, 15.825], [5.708, 5.776, 6.832], [1.197, 8.036, 6.104], [9.68, 6.084, 12.094], [0.794, 8.129, 7.701], [0.125, 5.529, 6.549], [5.811, 8.3, 9.966], [8.999, 10.402, 8.129], [2.305, 1.253, 7.468], [2.914, 6.418, 12.803], [0.942, 1.291, 5.122], [7.701, 0.554, 7.426], [5.988, 5.991, 8.42], [3.509, 1.893, 8.374], [5.423, 2.047, 11.967], [7.803, 7.958, 11.476], [3.192, 5.432, 11.537], [0.524, 9.231, 5.251], [6.596, 9.066, 11.196], [4.464, 8.476, 18.208], [0.12, 3.85, 12.827], [8.339, 3.732, 8.197], [1.491, 7.464, 16.553], [3.242, 3.494, 8.384], [4.696, 9.592, 6.94], [5.389, 7.23, 6.171], [7.774, 2.646, 5.822], [4.857, 0.524, 6.239], [4.173, 8.086, 6.848], [8.034, 5.446, 10.268], [3.883, 7.493, 8.342], [3.593, 0.827, 5.256], [8.348, 3.917, 9.794], [6.465, 5.284, 13.295], [8.759, 6.753, 10.949], [1.544, 5.079, 7.209], [6.196, 0.616, 5.341], [8.929, 4.325, 14.515], [3.786, 4.012, 12.018], [9.883, 7.364, 9.959], [0.556, 6.672, 5.483], [9.479, 0.522, 9.535], [1.69, 5.07, 10.928], [10.387, 0.167, 5.608], [2.803, 8.039, 5.988], [2.924, 4.26, 6.979], [6.987, 1.724, 11.659], [10.269, 0.291, 7.219], [7.879, 9.594, 19.682], [2.79, 0.842, 19.228], [5.987, 4.412, 22.148], [7.238, 1.055, 17.511], [1.712, 6.158, 23.125], [4.896, 6.134, 20.784], [6.344, 3.267, 15.487], [1.226, 6.03, 19.496], [6.251, 6.448, 17.755], [3.379, 1.885, 11.774], [7.908, 4.246, 17.348], [8.353, 7.738, 21.21], [9.397, 0.91, 22.902], [8.39, 1.064, 21.129], [0.25, 0.496, 19.511], [5.985, 0.912, 22.155], [8.183, 2.659, 23.249], [3.042, 7.91, 23.086], [6.875, 6.164, 21.53], [4.56, 7.324, 17.063], [4.352, 9.964, 17.662], [1.712, 9.656, 23.128], [4.043, 7.924, 21.27], [6.876, 2.661, 21.53], [1.144, 2.383, 19.475], [8.181, 6.154, 23.245], [9.824, 6.031, 18.68], [0.346, 7.992, 19.748], [9.969, 1.936, 15.048], [2.413, 6.23, 21.226], [9.399, 4.41, 22.89], [2.39, 0.717, 15.958], [5.336, 3.642, 13.676], [3.038, 0.908, 23.076], [10.461, 2.652, 22.186], [2.964, 4.522, 19.32], [6.876, 9.662, 21.533], [8.387, 4.389, 21.166], [4.876, 2.656, 20.691], [8.181, 9.656, 23.255], [10.46, 6.157, 22.189], [10.459, 9.656, 22.198], [5.985, 7.912, 22.156], [0.672, 4.405, 23.962], [3.985, 4.405, 21.243], [3.943, 0.926, 21.243], [0.287, 0.48, 15.938], [8.918, 4.292, 19.177], [6.4, 2.773, 17.554], [9.758, 2.54, 18.573], [9.398, 7.91, 22.898], [8.801, 7.753, 19.214], [3.04, 4.412, 23.074], [3.223, 8.131, 19.301], [9.46, 10.116, 17.243], [2.431, 9.652, 21.246], [4.377, 2.363, 17.43], [7.283, 2.784, 19.474], [8.876, 8.525, 15.743], [4.918, 9.725, 20.785], [0.672, 0.91, 23.972], [8.633, 0.808, 18.896], [1.587, 8.934, 17.3], [5.773, 8.014, 19.052], [0.42, 4.252, 19.981], [1.711, 2.657, 23.123], [0.671, 7.904, 23.97], [7.436, 6.066, 19.496], [1.581, 9.505, 19.314], [5.277, 4.635, 18.022], [5.592, 9.126, 12.456], [2.391, 2.595, 21.22], [1.847, 6.273, 17.617], [3.85, 2.33, 14.032], [6.747, 6.739, 14.223], [7.586, 4.5, 15.634], [10.184, 9.628, 14.743], [4.079, 5.016, 14.71], [9.334, 2.473, 13.508], [3.372, 0.89, 17.488], [10.095, 5.725, 13.907], [7.083, 0.138, 11.092], [9.687, 1.34, 12.236], [8.634, 6.962, 14.272], [7.935, 7.768, 17.411], [3.384, 4.138, 17.459], [1.888, 2.767, 17.68], [10.439, 7.273, 16.094], [4.65, 10.136, 14.754], [3.328, 0.718, 14.421], [7.552, 2.367, 13.072], [6.957, 8.626, 14.66], [10.28, 1.485, 10.688]]}, "structure_after_r2SCAN": {"cell_angstrom": [10.5, 10.5, 29.0], "elements": "O O Si O Si Si Si O O O O Si O O O O O O O Si O Si O Si O Si Si O O Si O Si O O O O O Si O O Si O Si Si O O Si O O O O Si Si O O O Si O Si O O O O O O O O Si O Si Si O O O O O Hf O O Hf Hf Hf O O Hf O O O O O Hf O O Hf Hf Hf Hf O O O O O Hf O Hf O O O Hf O O O O O O O Hf Hf Hf Hf Hf O Hf Hf O O O O O O Hf O O Hf O O O Hf O O Hf O O O O O Al Al O O Al Al Te O O O O Te O O O Al O O Al", "tags": "101011100100100101101010100100100100001110111010000001001110011101100010112121111111211222211212121111211221211222221111112121111111211112211111111111111111111111111", "positions_angstrom": [[3.602, 1.236, 9.814], [4.858, 1.587, 7.497], [4.979, 6.89, 9.38], [4.294, 5.002, 6.575], [0.693, 3.664, 11.265], [5.45, 8.643, 14.133], [3.488, 6.091, 14.291], [9.667, 4.363, 5.98], [8.791, 8.791, 8.123], [1.364, 2.176, 11.026], [9.619, 6.216, 7.643], [8.195, 3.984, 6.601], [4.172, 5.972, 10.45], [8.882, 0.385, 5.028], [7.023, 5.058, 6.244], [9.905, 3.328, 10.262], [2.601, 3.229, 5.764], [2.732, 0.004, 12.673], [7.454, 2.574, 10.428], [2.325, 1.642, 5.865], [2.316, 6.766, 15.195], [7.65, 1.052, 5.874], [4.84, 7.08, 14.22], [9.894, 7.629, 8.38], [6.673, 5.436, 15.774], [5.708, 5.776, 6.832], [1.197, 8.036, 6.104], [9.81, 5.983, 12.105], [0.794, 8.129, 7.701], [0.125, 5.529, 6.549], [5.774, 8.147, 10.052], [8.999, 10.402, 8.129], [2.305, 1.253, 7.468], [2.896, 6.118, 12.767], [0.942, 1.291, 5.122], [7.701, 0.554, 7.426], [5.988, 5.991, 8.42], [3.509, 1.893, 8.374], [5.386, 1.794, 11.924], [7.845, 7.776, 11.494], [3.186, 5.184, 11.47], [0.524, 9.231, 5.251], [6.623, 8.854, 11.253], [4.32, 7.759, 18.186], [0.104, 3.638, 12.792], [8.339, 3.732, 8.197], [1.38, 6.919, 16.524], [3.242, 3.494, 8.384], [4.696, 9.592, 6.94], [5.389, 7.23, 6.171], [7.774, 2.646, 5.822], [4.857, 0.524, 6.239], [4.173, 8.086, 6.848], [8.101, 5.286, 10.338], [3.883, 7.493, 8.342], [3.593, 0.827, 5.256], [8.348, 3.769, 9.802], [6.354, 4.912, 13.214], [8.843, 6.611, 10.965], [1.544, 5.079, 7.209], [6.196, 0.616, 5.341], [8.882, 3.906, 14.461], [3.754, 3.748, 11.946], [9.902, 7.295, 9.951], [0.556, 6.672, 5.483], [9.452, 0.444, 9.554], [1.686, 4.849, 10.845], [10.387, 0.167, 5.608], [2.803, 8.039, 5.988], [2.924, 4.26, 6.979], [6.957, 1.51, 11.609], [10.269, 0.291, 7.219], [7.726, 8.879, 19.619], [2.613, 0.115, 19.108], [5.778, 3.655, 22.067], [7.082, 0.358, 17.384], [1.504, 5.401, 23.044], [4.695, 5.368, 20.7], [6.249, 2.728, 15.382], [1.053, 5.32, 19.383], [6.091, 5.738, 17.691], [3.325, 1.598, 11.742], [7.772, 3.57, 17.28], [8.129, 6.999, 21.144], [9.189, 0.152, 22.822], [8.167, 0.336, 21.062], [0.064, -0.186, 19.56], [5.777, 0.154, 22.074], [7.975, 1.902, 23.168], [2.833, 7.153, 23.005], [6.666, 5.407, 21.449], [4.411, 6.615, 17.031], [4.269, 9.24, 17.617], [1.504, 8.898, 23.047], [3.848, 7.161, 21.198], [6.667, 1.904, 21.449], [0.977, 1.673, 19.392], [7.973, 5.397, 23.164], [9.657, 5.3, 18.598], [0.164, 7.271, 19.666], [9.864, 1.536, 15.055], [2.212, 5.47, 21.14], [9.19, 3.653, 22.809], [2.278, 0.12, 15.814], [5.251, 3.29, 13.6], [2.829, 0.15, 22.995], [10.252, 1.895, 22.105], [2.781, 3.767, 19.198], [6.667, 8.904, 21.452], [8.178, 3.632, 21.09], [4.682, 1.9, 20.607], [7.972, 8.898, 23.174], [10.251, 5.4, 22.108], [10.251, 8.898, 22.117], [5.776, 7.154, 22.076], [0.464, 3.648, 23.881], [3.781, 3.645, 21.166], [3.75, 0.172, 21.177], [0.167, 0.038, 15.889], [8.754, 3.568, 19.114], [6.255, 2.081, 17.395], [9.594, 1.82, 18.494], [9.189, 7.153, 22.817], [8.621, 7.014, 19.164], [2.831, 3.654, 22.993], [3.051, 7.431, 19.246], [9.384, 9.577, 17.212], [2.245, 8.918, 21.183], [4.216, 1.631, 17.327], [7.101, 2.041, 19.364], [8.764, 8.072, 15.78], [4.717, 8.976, 20.717], [0.463, 0.153, 23.891], [8.43, 0.129, 18.845], [1.51, 8.372, 17.287], [5.612, 7.268, 19.045], [0.253, 3.533, 19.911], [1.502, 1.9, 23.042], [0.462, 7.147, 23.889], [7.262, 5.316, 19.42], [1.374, 8.828, 19.289], [5.098, 3.91, 17.905], [5.68, 8.858, 12.556], [2.201, 1.848, 21.143], [1.692, 5.663, 17.527], [3.708, 1.965, 13.955], [6.657, 6.29, 14.24], [7.527, 3.927, 15.582], [10.025, 9.192, 14.718], [4.003, 4.629, 14.66], [9.272, 2.185, 13.532], [3.244, 0.111, 17.374], [10.039, 5.381, 13.9], [7.068, -0.073, 11.087], [9.698, 1.087, 12.273], [8.517, 6.516, 14.258], [7.789, 7.136, 17.38], [3.213, 3.38, 17.347], [1.686, 2.055, 17.575], [10.318, 6.796, 16.095], [4.631, 9.806, 14.783], [3.273, 0.304, 14.313], [7.515, 2.093, 13.033], [6.875, 8.175, 14.783], [10.266, 1.315, 10.734]]}, "run_times": ["melt and quench of 2 cells with the learned potential PET-MAD, 64 runs (165 atoms): 1,908 to 4,987 s each on 4 vCPUs (AMD EPYC, Intel Xeon).", "r²SCAN relaxation, 128 runs (165 atoms): 108 to 736 s each on 16 vCPUs (AMD EPYC, Intel Xeon).", "HSE06 single point, 4 runs (165 atoms): 373 to 729 s each on 16 vCPUs (AMD EPYC, Intel Xeon)."]}